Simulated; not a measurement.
{"material": "amorphous SiO₂/largely crystalline HfO₂ with an oxide layer of 75% B and 25% P", "family": "dipole layers between amorphous silica and largely crystalline hafnia", "design": {"dopant": "P", "codopant": "B", "share": 75}, "added_cations_1e14_per_cm2": {"B": 5.44, "P": 1.81}, "method": "Learned potentials made this structure. NEP89 quenched the two films, and PET-MAD relaxed them, and then, with every mass set to 25 u, melted the middle of the stack at 5000 K, held it at 3200 K for 4.5 ps, cooled it to 1400 K in 9 ps and then to 100 K, and relaxed it. r²SCAN at 500 eV (PAW, Γ point, dipole correction) then relaxed it for up to 12 steps, towards 0.12 eV/Å. Atoms tagged 0 stayed where the potentials put them, and those tagged 2 moved as one body. The undoped stacks' and crystalline oxides' values were calculated beforehand in the DFT code, with the same PAW files. A threshold shift is the vacuum step of a blank, which is the same stack with a layer of HfO₂, less this stack's. In trials with P alone, no chain of bonds joined the silica to the hafnia in 3 of 16 cells. The shift of such a cell is that of two separate faces with the oxide between them, and not of a bonded gate stack.", "check_against_measurements": "This method missed its check: for six elements, differences between mean shifts were 0.32 V off, where 0.25 was allowed and predicting no change gives 0.44. That supports a large change's direction, and not its size. The other quantities are unchecked. No measured shift was compared for B. No measured shift was compared for P.", "limits": "There is no silicon channel, gate metal or fixed charge, and the layer was put at the interface by hand. The potentials have no explicit long-range electrostatics. PET-MAD's energies favour large dipoles more than r²SCAN's do, so it probably exaggerates differences between layers. The slab's free faces can set its gap. The melt's height is fixed by an assumed volume for each oxide, which the added thickness mostly repeats.", "note": "This is one small glass. Its step scatters from glass to glass by 0.6 to 1.2 V, depending on the layer, so only the mean of many is a prediction. A state's shares are as the DFT code divides it among the atoms, and another division would give other shares.", "zero_of_the_shifts": "The blank only adds HfO₂ to HfO₂, which should shift nothing, yet its vacuum step lies 0.26 ± 0.05 V from that of the stack with no layer, for an unknown cause. So the zero of these shifts is unsure by about that much, and those from the blank were mostly more negative than the measured ones.", "threshold_shift_of_all_cells_V": {"mean": -0.31, "standard_error": 0.099, "cells": 124, "mean_from_the_stack_with_no_layer": -0.061}, "r2SCAN": {"vacuum_step_hafnia_less_silica_eV": 0.327, "slab_gap_eV": 3.954, "highest_filled_state_shares": {"Si": 0.0, "O": 0.96, "Hf": 0.04, "B": 0.0, "P": 0.0}, "lowest_empty_state_shares": {"Si": 0.0, "O": 0.39, "Hf": 0.6, "B": 0.01, "P": 0.0}, "threshold_shift_V": -0.723, "largest_force_left_eV_per_angstrom": 0.079, "dopants": {"B": {"effective_coordination_number": 2.95, "oxygen_bond_angstrom": 1.368, "share_of_its_oxygens_on_Si": 0.4, "share_of_its_oxygens_on_Hf": 0.47}, "P": {"effective_coordination_number": 3.97, "oxygen_bond_angstrom": 1.537, "share_of_its_oxygens_on_Si": 0.25, "share_of_its_oxygens_on_Hf": 0.75}}, "Si_O_Si_bridges": 42, "oxygens_on_one_Si": 12, "O_O_bonds": 0}, "structure_from_the_learned_potentials": {"cell_angstrom": [10.5, 10.5, 30.0], "elements": "Si O O Si Si Si Si O O Si Si O Si O O O O O O Si O O Si O O O O Si O Si O Si O O O O O O Si O O O Si O Si O Si Si O Si O Si Si O O Si O O O O O O O Si O Si O O O O O O O O O O Hf O O O O O O Hf Hf O Hf Hf Hf Hf O Hf O O Hf Hf Hf O O O O O O Hf Hf O O O O O O O Hf O O Hf O O O O O Hf O Hf O O O O O O O Hf O Hf O Hf Hf O O O Hf O Hf Hf B B B B O P B O O P O O O O O O O O B O O O", "tags": "1110011111001010100011011001101010001010101110000111001010011011011101011112112112111111121112112111212211211121221112212111221212211211211122111111111111111111111111", "positions_angstrom": [[8.176, 1.433, 13.182], [3.894, 4.336, 10.658], [2.785, 8.892, 11.592], [3.596, 3.694, 6.633], [5.059, 10.08, 8.453], [6.504, 5.87, 13.023], [1.03, 6.404, 16.454], [9.103, 0.557, 12.186], [8.332, 3.016, 12.841], [1.454, 9.544, 12.253], [6.963, 6.134, 8.22], [6.933, 4.547, 8.511], [9.393, 9.895, 11.094], [4.485, 0.013, 5.242], [6.082, 4.847, 11.89], [4.47, 0.942, 7.757], [1.349, 0.626, 11.905], [0.477, 1.61, 7.9], [4.698, 9.013, 7.305], [1.615, 8.083, 7.092], [1.433, 7.178, 15.085], [10.166, 5.631, 9.478], [4.222, 6.594, 6.586], [9.513, 0.398, 17.182], [8.597, 3.8, 10.355], [10.227, 4.294, 7.242], [6.672, 10.283, 8.619], [4.249, 9.495, 11.307], [2.225, 2.7, 13.079], [5.058, 1.201, 6.24], [4.961, 2.539, 12.516], [3.952, 9.093, 5.841], [9.926, 0.031, 9.706], [4.401, 7.62, 5.305], [2.312, 8.982, 5.883], [0.42, 6.954, 7.019], [0.489, 6.471, 19.679], [8.428, 6.353, 7.518], [3.039, 3.525, 9.515], [5.656, 6.439, 7.328], [0.071, 8.922, 11.668], [4.059, 3.789, 8.18], [1.657, 2.196, 11.646], [2.75, 2.162, 10.398], [7.401, 3.332, 9.429], [4.502, 2.638, 5.789], [7.608, 0.792, 7.72], [0.862, 3.185, 7.717], [8.03, 2.126, 8.592], [6.924, 7.907, 10.95], [1.587, 9.179, 13.816], [9.987, 4.499, 10.726], [9.959, 5.845, 7.758], [2.048, 3.235, 6.617], [8.049, 9.041, 10.826], [10.395, 0.1, 8.154], [6.889, 7.015, 9.596], [1.39, 3.783, 9.144], [3.802, 5.15, 5.984], [4.216, 9.964, 9.775], [4.495, 0.23, 12.315], [8.996, 0.065, 7.291], [0.444, 3.232, 11.261], [5.2, 3.618, 11.347], [0.916, 9.347, 7.893], [8.975, 4.368, 13.43], [6.099, 2.825, 10.248], [5.432, 8.411, 11.322], [6.688, 1.162, 6.404], [9.693, 5.189, 12.217], [2.917, 7.122, 7.501], [7.248, 7.086, 12.315], [0.802, 2.238, 17.716], [1.298, 4.855, 16.742], [7.675, 5.296, 14.018], [6.797, 0.307, 24.758], [8.293, 5.527, 16.244], [3.276, 1.626, 14.887], [8.727, 6.084, 23.117], [9.041, 7.616, 20.914], [1.356, 3.674, 20.158], [9.991, 4.043, 22.376], [3.902, 10.278, 20.889], [8.136, 3.592, 19.099], [9.089, 8.852, 16.831], [2.061, 8.399, 19.886], [1.95, 3.744, 18.227], [4.258, 8.606, 20.017], [0.236, 2.426, 21.401], [5.325, 5.884, 23.627], [6.464, 8.553, 20.821], [5.615, 2.364, 21.865], [5.523, 1.098, 15.278], [3.638, 9.475, 23.585], [7.298, 10.269, 20.086], [10.31, 5.956, 21.686], [7.664, 7.662, 22.411], [3.917, 7.439, 21.522], [6.672, 1.796, 17.207], [1.291, 0.786, 20.58], [6.71, 4.885, 24.601], [3.355, 5.087, 19.457], [0.43, 7.584, 22.881], [5.557, 9.926, 23.567], [0.311, 0.523, 18.804], [8.645, 5.051, 20.351], [7.471, 2.75, 22.668], [6.832, 1.88, 20.009], [9.933, 6.675, 16.686], [6.491, 6.153, 21.63], [2.049, 2.547, 22.502], [6.05, 3.871, 18.849], [2.802, 0.618, 22.33], [6.123, 7.954, 23.737], [0.019, 8.69, 18.45], [7.422, 6.722, 19.756], [5.48, 7.03, 18.735], [6.443, 0.339, 21.95], [4.683, 4.17, 22.604], [7.634, 7.558, 16.229], [3.571, 6.615, 24.129], [2.952, 4.202, 21.39], [9.302, 10.202, 20.14], [9.842, 2.179, 16.059], [8.606, 9.341, 23.028], [9.95, 0.875, 22.472], [6.687, 0.908, 12.817], [8.962, 2.471, 24.707], [1.968, 10.341, 17.867], [1.898, 5.71, 22.095], [4.518, 1.361, 23.154], [6.034, 8.647, 17.304], [5.746, 10.272, 18.81], [8.239, 0.999, 23.588], [8.548, 1.352, 14.748], [10.232, 9.407, 21.84], [8.364, 4.126, 23.802], [9.564, 2.285, 19.725], [7.724, 8.558, 18.574], [1.822, 7.176, 17.693], [2.521, 7.742, 22.885], [1.516, 9.674, 22.633], [5.201, 1.919, 18.625], [4.766, 5.14, 18.082], [5.394, 1.232, 12.578], [4.226, 1.162, 15.689], [3.224, 10.111, 17.57], [6.525, 0.856, 16.241], [4.025, 0.682, 17.016], [4.991, 6.273, 15.48], [2.114, 2.101, 14.316], [7.062, 10.083, 16.311], [6.1, 5.421, 16.184], [1.088, 7.67, 18.973], [8.833, 3.62, 17.189], [5.072, 7.769, 15.707], [5.143, 6.066, 13.941], [3.825, 3.233, 17.688], [7.748, 5.619, 18.15], [9.617, 4.203, 14.901], [10.263, 8.895, 15.263], [3.777, 5.702, 16.196], [0.899, 8.418, 14.716], [4.203, 2.519, 20.436], [3.922, 8.966, 17.86], [0.929, 1.968, 14.932]]}, "structure_after_r2SCAN": {"cell_angstrom": [10.5, 10.5, 30.0], "elements": "Si O O Si Si Si Si O O Si Si O Si O O O O O O Si O O Si O O O O Si O Si O Si O O O O O O Si O O O Si O Si O Si Si O Si O Si Si O O Si O O O O O O O Si O Si O O O O O O O O O O Hf O O O O O O Hf Hf O Hf Hf Hf Hf O Hf O O Hf Hf Hf O O O O O O Hf Hf O O O O O O O Hf O O Hf O O O O O Hf O Hf O O O O O O O Hf O Hf O Hf Hf O O O Hf O Hf Hf B B B B O P B O O P O O O O O O O O B O O O", "tags": "1110011111001010100011011001101010001010101110000111001010011011011101011112112112111111121112112111212211211121221112212111221212211211211122111111111111111111111111", "positions_angstrom": [[8.217, 1.462, 13.183], [3.895, 4.351, 10.651], [2.826, 8.908, 11.605], [3.596, 3.694, 6.633], [5.059, 10.08, 8.453], [6.54, 5.887, 13.004], [1.098, 6.47, 16.449], [9.128, 0.569, 12.183], [8.399, 3.041, 12.829], [1.498, 9.572, 12.263], [6.963, 6.134, 8.22], [6.933, 4.547, 8.511], [9.432, 9.903, 11.106], [4.485, 0.013, 5.242], [6.094, 4.879, 11.865], [4.47, 0.942, 7.757], [1.379, 0.644, 11.892], [0.477, 1.61, 7.9], [4.698, 9.013, 7.305], [1.615, 8.083, 7.092], [1.509, 7.244, 15.082], [10.185, 5.642, 9.466], [4.222, 6.594, 6.586], [9.543, 0.466, 17.196], [8.62, 3.809, 10.336], [10.227, 4.294, 7.242], [6.672, 10.283, 8.619], [4.281, 9.523, 11.308], [2.251, 2.727, 13.061], [5.058, 1.201, 6.24], [4.979, 2.578, 12.52], [3.952, 9.093, 5.841], [9.953, 0.032, 9.709], [4.401, 7.62, 5.305], [2.312, 8.982, 5.883], [0.42, 6.954, 7.019], [0.531, 6.517, 19.654], [8.428, 6.353, 7.518], [3.042, 3.534, 9.515], [5.656, 6.439, 7.328], [0.111, 8.941, 11.694], [4.059, 3.789, 8.18], [1.679, 2.214, 11.64], [2.769, 2.17, 10.387], [7.41, 3.337, 9.432], [4.502, 2.638, 5.789], [7.608, 0.792, 7.72], [0.862, 3.185, 7.717], [8.03, 2.126, 8.592], [6.96, 7.926, 10.934], [1.66, 9.252, 13.827], [10.006, 4.512, 10.72], [9.959, 5.845, 7.758], [2.048, 3.235, 6.617], [8.102, 9.04, 10.806], [10.395, 0.1, 8.154], [6.896, 7.031, 9.581], [1.39, 3.783, 9.144], [3.802, 5.15, 5.984], [4.21, 9.965, 9.766], [4.539, 0.27, 12.29], [8.996, 0.065, 7.291], [0.461, 3.242, 11.254], [5.208, 3.645, 11.345], [0.916, 9.347, 7.893], [9.022, 4.398, 13.425], [6.108, 2.839, 10.254], [5.483, 8.459, 11.306], [6.688, 1.162, 6.404], [9.726, 5.216, 12.196], [2.917, 7.122, 7.501], [7.285, 7.096, 12.286], [0.84, 2.316, 17.69], [1.384, 4.924, 16.734], [7.71, 5.311, 13.989], [6.841, 0.382, 24.748], [8.351, 5.592, 16.246], [3.289, 1.623, 14.857], [8.771, 6.159, 23.107], [9.09, 7.69, 20.911], [1.42, 3.728, 20.153], [10.035, 4.118, 22.366], [3.952, 10.326, 20.891], [8.187, 3.658, 19.086], [9.146, 8.914, 16.84], [2.095, 8.449, 19.905], [2.003, 3.802, 18.222], [4.316, 8.658, 20.023], [0.282, 2.504, 21.407], [5.368, 5.959, 23.617], [6.507, 8.622, 20.808], [5.656, 2.446, 21.863], [5.556, 1.185, 15.245], [3.681, 9.55, 23.575], [7.343, 10.345, 20.08], [10.355, 6.029, 21.686], [7.707, 7.737, 22.401], [3.975, 7.49, 21.52], [6.703, 1.869, 17.176], [1.34, 0.862, 20.572], [6.753, 4.96, 24.591], [3.408, 5.15, 19.436], [0.473, 7.66, 22.871], [5.601, 10.001, 23.557], [0.358, 0.612, 18.807], [8.691, 5.112, 20.338], [7.515, 2.825, 22.658], [6.892, 1.957, 19.995], [10.0, 6.724, 16.673], [6.556, 6.217, 21.601], [2.093, 2.622, 22.492], [6.1, 3.943, 18.824], [2.845, 0.694, 22.32], [6.166, 8.029, 23.727], [0.065, 8.752, 18.46], [7.478, 6.796, 19.745], [5.536, 7.096, 18.722], [6.486, 0.414, 21.94], [4.727, 4.246, 22.594], [7.701, 7.63, 16.221], [3.614, 6.69, 24.119], [2.999, 4.285, 21.379], [9.343, 10.283, 20.143], [9.883, 2.228, 16.061], [8.649, 9.416, 23.018], [9.993, 0.95, 22.462], [6.723, 0.964, 12.808], [9.006, 2.546, 24.697], [2.03, 10.429, 17.893], [1.942, 5.785, 22.085], [4.561, 1.436, 23.144], [6.083, 8.725, 17.295], [5.798, 10.349, 18.798], [8.283, 1.074, 23.578], [8.58, 1.383, 14.748], [10.28, 9.481, 21.836], [8.407, 4.201, 23.792], [9.628, 2.365, 19.713], [7.774, 8.64, 18.564], [1.873, 7.261, 17.687], [2.564, 7.817, 22.875], [1.56, 9.749, 22.623], [5.258, 1.993, 18.611], [4.814, 5.207, 18.063], [5.43, 1.275, 12.572], [4.261, 1.204, 15.658], [3.274, 10.169, 17.568], [6.559, 0.934, 16.205], [4.083, 0.716, 16.981], [5.062, 6.346, 15.465], [2.137, 2.118, 14.296], [7.077, 10.155, 16.284], [6.173, 5.497, 16.16], [1.131, 7.732, 18.973], [8.881, 3.68, 17.175], [5.144, 7.839, 15.678], [5.194, 6.12, 13.923], [3.873, 3.294, 17.67], [7.805, 5.686, 18.138], [9.679, 4.257, 14.885], [10.364, 8.978, 15.303], [3.845, 5.775, 16.171], [0.983, 8.491, 14.738], [4.256, 2.582, 20.424], [3.963, 9.021, 17.862], [0.949, 1.992, 14.904]]}, "run_times": ["melt and quench of 2 cells with the learned potential PET-MAD, 64 runs (166 atoms): 1,981 to 5,864 s each on 4 vCPUs (AMD EPYC, Intel Xeon).", "r²SCAN relaxation, 127 runs (166 atoms): 99 to 917 s each on 16 vCPUs (AMD EPYC, Intel Xeon).", "HSE06 single point, 4 runs (166 atoms): 399 to 1,049 s each on 16 vCPUs (AMD EPYC, Intel Xeon)."]}